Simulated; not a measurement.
{"formula": "AgAu3Ga2", "space_group": "C2/c", "property": "electric field gradients and quadrupole couplings", "method": {"name": "r²SCAN", "program": "dft", "known_error": "These runs use's own PAW data, which differ from the ground state's."}, "notes": ["The gradients are for atoms at rest. Vzz is the tensor's principal value of largest size. A coupling is the size of eQVzz/h, for the isotope's tabulated quadrupole moment Q (Stone, IAEA, INDC(NDS)-0833, 2021). A site's number counts its element's sites in the structure's order.", "Spin–orbit coupling is left out, which can move the gradients at and beside Au. In our tests it moved some heavy elements' by next to nothing, and Bi's in Bi₂Se₃ by over half."], "caution": "Some of these results are doubtful; see the notes after them.", "structure": {"cell": {"a": 9.466, "b": 10.201, "c": 5.039, "beta": 118.13}, "sites": [["Ag", "4e", 0, 0.071, 0.25], ["Au", "4e", 0, 0.7877, 0.25], ["Au", "8f", 0.1727, 0.4257, 0.663], ["Ga", "8f", 0.219, 0.3257, 0.2338]], "relaxed_in": "r²SCAN", "starting_structure": "a calculated one from the Alexandria database"}, "values": {"sites": {"Ag": {"Vzz_1e21_V_per_m2": -4.1, "asymmetry": 0.25}, "Au1": {"Vzz_1e21_V_per_m2": -8.93, "asymmetry": 0.81, "Vzz_axis": "at 84° to its shortest bond (to Ga)", "isotope": "197Au", "quadrupole_coupling_size_MHz": 118, "highest_NQR_line_MHz": 65.2}, "Au2": {"Vzz_1e21_V_per_m2": 15.1, "asymmetry": 0.1, "Vzz_axis": "at 84° to its shortest bond (to Ga)", "isotope": "197Au", "quadrupole_coupling_size_MHz": 199, "highest_NQR_line_MHz": 99.9}, "Ga": {"Vzz_1e21_V_per_m2": -6.31, "asymmetry": 0.51, "isotope": "69Ga", "quadrupole_coupling_size_MHz": 26.1, "highest_NQR_line_MHz": 13.6}}}, "ground_state": {"method": "r²SCAN", "program": "dft", "energy_above_hull_meV_per_atom": 74, "magnetic_order": "none"}, "notes_on_the_results": {"notes": ["At Au1, a coarser mesh of k-points changes the gradient by 6%.", "By Löwdin's projections in the DFT code, Au1's d orbitals hold 9.63 electrons, and dxy + dx²−y² − (dxz + dyz)/2 − dz² is +0.02, with z along the axis of Vzz; Au2's d orbitals hold 9.66 electrons, and dxy + dx²−y² − (dxz + dyz)/2 − dz² is −0.10, with z along the axis of Vzz. These counts move charge from anions to cations, so they compare only between sites with like neighbours, and to about 0.03 electron. A positive imbalance makes Vzz more positive, but uneven p orbitals, which aren't counted, often outweigh it.", "The gradient at Au1 and Au2 is less sure than the known error says. Those of linear gold(I) were 11 to 38% too small, and those of square-planar gold(III) up to 1.9 mm/s off, most of all where the measured one is near zero.", "At Ag and Ga, a coarser mesh of k-points may change the gradient by up to a quarter, or by 0.04 × 10²¹ V/m² where it is small.", "Where the asymmetry is near 1, Vzz's sign and axis say little."]}, "run_times": {"this_property": ["r²SCAN single point with electric field gradients (12 atoms, 968 k-points): 35 s on 16 vCPUs (Intel Xeon).", "r²SCAN single point with electric field gradients on a coarser k-mesh as a check (12 atoms, 486 k-points): 63 s on 4 vCPUs (Intel Xeon).", "r²SCAN single point (12 atoms, 486 k-points): 34 s on 16 vCPUs (Intel Xeon).", "Together these used 23 vCPU-minutes."]}}